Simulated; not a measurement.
{"formula": "Ti3Co2Si4", "space_group": "C2/m", "property": "Bader charges", "method": {"name": "r²SCAN, with Bader's analysis of the density", "program": "our DFT code", "known_error": "In our tests on over 100 crystals, our DFT code's and VASP's mean charges of an element differed by 0.01 e in the median, and by about 0.3 e at most, in perchlorates, where our DFT code's match a calculation with all the electrons."}, "notes": ["Sites are numbered by element in the order of the structure's list, and are given only where an element's atoms differ by 0.05 e or more.", "A Bader charge is not an oxidation state: in a salt it's usually smaller, and in an alloy it also counts how the atoms share the space.", "Our own script averages the atoms' charges, and gives any maximum of the density on a bond between two like atoms of a non-metal or metalloid to those atoms.", "Electrons between the atoms, as in an electride, count as an atom's unless the density has a maximum there.", "The remaining notes are on the crystal's structure and ground state.", "r²SCAN puts the magnetic metals Cr, Fe and Co too low in energy beside many of their compounds, so one that has been made can seem unstable, most of all where that element is among its competing phases.", "r²SCAN can give a metal moments that are too large, or that the real one lacks, and can choose the wrong order."], "values": {"mean_charges_e": {"Ti": 1.4, "Co": -0.88, "Si": -0.61}, "charges_of_unlike_sites_e": {"Si1": -0.43, "Si2": -0.78}, "mean_basin_volumes_Å3": {"Ti": 10.1, "Co": 13.5, "Si": 16.1}}, "structure": {"cell": {"a": 9.428, "b": 3.809, "c": 7.232, "beta": 110.49}, "sites": [["Ti", "2a", 0, 0, 0], ["Ti", "4i", 0.3705, 0, 0.3095], ["Co", "4i", 0.316, 0, 0.6407], ["Si", "4i", 0.081, 0, 0.3995], ["Si", "4i", 0.2862, 0, 0.9292]], "relaxed_in": "r²SCAN", "starting_structure": "a calculated one from the Alexandria database"}, "ground_state": {"method": "r²SCAN", "program": "our DFT code", "energy_above_hull_meV_per_atom": 81, "magnetic_order": "antiferromagnetic"}, "run_times": {"this_property": ["Our DFT code, r²SCAN single point with Bader charges (18 atoms, 384 k-points, spin-polarised): 70 s on 16 vCPUs (Intel Xeon)."]}}